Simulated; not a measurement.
{"conductor": "W (bcc)", "grain_boundary": "asymmetric 52.2° boundary (3 -4 0)/(2 -11 10) (Σ75)", "guest": "S", "series": ["2.66 guests per nm² at the asymmetric 52.2° boundary (3 -4 0)/(2 -11 10) (Σ75) of W (bcc)"], "method_of_the_energies": "Plane-wave PAW DFT in our DFT code, at 0 K, without vibrations or spin–orbit coupling. The periodic cell has 300 atoms, and two boundaries about 16 Å apart, which an inversion makes alike. r²SCAN relaxed its atoms (to 0.015 eV/Å, on a coarser mesh, and without the program's test for saddles) and its third vector. The energies are single points on a mesh of 14 k-points in the whole zone, in a single layer along the normal, with a Gaussian smearing of 0.15 eV extrapolated to none, and with the search for lower electronic states on. Those in PBEsol and RPBE are on r²SCAN's structures, scaled evenly to each method's own bulk volume. The plane waves fade out smoothly around 540 eV in r²SCAN, 510 eV in PBEsol and 510 eV in RPBE. The segregation energy is the mean cost of moving a guest to the boundary from the perfect crystal, so a negative one favours the boundary. In the perfect crystal the guest has the lowest of 2 forms that r²SCAN relaxed, in holes that a learned potential proposed or in an atom's place. That cell is fixed, and has 144 sites and 64 k-points. Any of the host's atoms that are gained or lost count at the bulk's energy. The clean boundary has the same cutoffs and k-points.", "method_of_the_resistance": "Landauer transmission at zero bias between two semi-infinite perfect crystals, from plane-wave PAW DFT in our DFT code, in r²SCAN, PBEsol and LAK (the meta-GGA of Lebeda, Aschebrock and Kümmel), all on one structure. The junction's potential comes from a slab of 433 atoms, with about 15 Å or more of each crystal, k-points that span 38 Å or more, a Gaussian smearing of 0.1 eV and no search for lower electronic states. Each crystal's potential comes from a bulk run of its own. The plane waves fade out smoothly around 540 eV in r²SCAN, 510 eV in PBEsol and 570 eV in LAK. The conductance per area, G, is averaged over the electrons' energies at 300 K, with the atoms at rest, and is summed over 32 inequivalent k-points in r²SCAN, on a fixed mesh of 10×6. With G₁ and G₂ the perfect crystals' ballistic conductances, the specific resistance is 1/G − (1/G₁ + 1/G₂)/2, a formula that takes the arriving electrons' directions to be randomised. 1 fΩ m² is 10⁻¹⁵ Ω m². The junction is one boundary of the periodic cell, cut midway to the next on each side, and not relaxed again. The program's second, refined self-consistent run was left out.", "structure_found_by": "The clean boundary is the lowest that r²SCAN relaxed after a search on learned potentials. Each of its repeats was given 4 guests. 2 independent searches, and one more from their best, made 4,051 trials on the learned NEP89 and PET-MAD-XS, many with annealing, that varied the guests' places and the host's atoms. The learned PET-MAD ranked the best, and another learned potential annealed the lowest again. r²SCAN relaxed 7 candidates, and this is the lowest that ended soundly, as the relaxation's mesh ranked them. No larger repeat was tried, and the search kept the boundary to a layer about 10 Å thick. The host could rebuild, so the added resistance includes any change of the host's own form, and the segregation energy any gain that the clean boundary's search had missed.", "tests": "For three lone O and C atoms at such boundaries in Ru and Cu, finer meshes at the boundary changed the segregation energy by at most 0.025 eV (2.5%). A finer sum over k-points, with 15 Å of each crystal in place of 11, changed the added resistance by at most 3% of itself. Thicker grains weren't tested with a guest. Without one, grains about 1.7 times as thick changed the resistance by 7% in MoSi2, by 4% in Cu and by under 2% in seven other conductors. On 15 ordered grain boundaries in 11 conductors, 25 Å of each crystal in the slab changed the resistance by at most 0.5%. As a second code, SIESTA with TBtrans repeated 21 of our smaller general boundaries and faults in PBEsol, on the same structures and by the same formula. Of those, 9 had guests, and all were drawn at random. Our DFT code's whole resistance differed from SIESTA's by a median 0.9%, and by at most 19%.", "lab_check": "We found no usable measurement of what a known amount of an impurity adds to a boundary's resistance. On elemental metals' clean boundaries this method missed its lab check, as in earlier studies, since real polycrystals resisted up to several times as much. These energies haven't been compared with measurements.", "geometry": {"chosen": "At random, from the boundaries with unlike planes on the two sides that fit a small periodic cell, are turned by over 15° and lie over 10° from a symmetric one, leaving out those near Σ3 to Σ11. It stands for a general boundary, but isn't a draw from a real film's.", "lower grain": {"plane": "(3 -4 0)", "along_x": "[0 0 -1]"}, "upper grain": {"plane": "(2 -11 10)", "along_x": "[-1 -2 -2]"}, "disorientation_deg": 52.2, "that_smallest_equivalent_rotation's_axis_from_the_boundary's_normal_deg": 90, "sigma": 75, "largest_strain_of_either_grain_in_the_plane_percent": 0.0, "r²SCAN_lattice_constants_A": [3.169, 3.169, 3.169]}, "guests_per_nm2": 2.66, "segregation_energy_eV": {"r²SCAN": -3.6, "PBEsol": -3.2, "RPBE": -3.1}, "resistance": {"r²SCAN": {"specific_resistance_fOhm_m2": 1.84, "conductance_per_fOhm_m2": 0.3263, "perfect_crystal's_ballistic_conductance_per_fOhm_m2": {"lower grain": 0.812, "upper grain": 0.82}, "percent_of_channels_reflected": {"lower grain": 59.8, "upper grain": 60.2}, "percent_that_must_reflect_for_want_of_a_channel_at_the_same_wavevector_of_this_cell": {"lower grain": 9.0, "upper grain": 9.0}, "change_in_the_resistance_on_every_other_k_point_percent": 1.3}, "PBEsol": {"specific_resistance_fOhm_m2": 1.69, "conductance_per_fOhm_m2": 0.3554, "perfect_crystal's_ballistic_conductance_per_fOhm_m2": {"lower grain": 0.887, "upper grain": 0.899}, "percent_of_channels_reflected": {"lower grain": 59.9, "upper grain": 60.5}, "percent_that_must_reflect_for_want_of_a_channel_at_the_same_wavevector_of_this_cell": {"lower grain": 8.0, "upper grain": 9.0}, "change_in_the_resistance_on_every_other_k_point_percent": 2.2}, "LAK": {"specific_resistance_fOhm_m2": 2.11, "conductance_per_fOhm_m2": 0.2841, "perfect_crystal's_ballistic_conductance_per_fOhm_m2": {"lower grain": 0.711, "upper grain": 0.707}, "percent_of_channels_reflected": {"lower grain": 60.0, "upper grain": 59.8}, "percent_that_must_reflect_for_want_of_a_channel_at_the_same_wavevector_of_this_cell": {"lower grain": 9.0, "upper grain": 9.0}, "change_in_the_resistance_on_every_other_k_point_percent": -0.3}, "PBEsol+SOC": {"no_result": "It ran out of memory."}}, "its_range_across_methods_as_percent_of_their_mean": 22.1, "resistivity_that_one_such_boundary_across_a_line_every_10_nm_would_add_uOhm_cm": {"r²SCAN": 18.4, "PBEsol": 16.9, "LAK": 21.1}, "the_clean_boundary": {"r²SCAN_energy_J_m2": 2.64, "specific_resistance_fOhm_m2": {"r²SCAN": 1.63, "PBEsol": 1.48, "LAK": 2.01}}, "added_resistance": {"fOhm_m2": {"r²SCAN": 0.21, "PBEsol": 0.22, "LAK": 0.1}, "as_percent_of_the_clean": {"r²SCAN": 13.1, "PBEsol": 14.7, "LAK": 5.2}, "agreement": "Every method has the resistance rise.", "fOhm_m2_on_every_other_k_point": {"r²SCAN": 0.26, "PBEsol": 0.24, "LAK": 0.19}}, "the_boundary": {"about": "In r²SCAN, against the perfect crystal with as many atoms. An atom is disturbed if its dozen or so nearest neighbours lie, as a root mean square, over 0.27 Å from their places on either side. Those counts, the distances and the holes are of the host's atoms alone. A guest's neighbours reach to 1.25 times its shortest bond to another element, allowing for the atoms' sizes.", "guests": [{"height_over_the_boundary's_plane_A": 1.0, "neighbours_A": [["W", 2.36], ["W", 2.38], ["W", 2.43], ["W", 2.52], ["W", 2.55], ["W", 2.56], ["W", 2.84], ["W", 2.84]], "Voronoi_volume_A3": 13.8, "Bader_charge_e": -1.28}, {"height_over_the_boundary's_plane_A": -0.2, "neighbours_A": [["W", 2.35], ["W", 2.37], ["W", 2.43], ["W", 2.5], ["W", 2.53], ["W", 2.53], ["W", 2.75], ["W", 2.84]], "Voronoi_volume_A3": 13.6, "Bader_charge_e": -1.31}, {"height_over_the_boundary's_plane_A": 0.9, "neighbours_A": [["W", 2.34], ["W", 2.35], ["W", 2.41], ["W", 2.48], ["W", 2.52], ["W", 2.57], ["W", 2.82]], "Voronoi_volume_A3": 14.5, "Bader_charge_e": -1.26}, {"height_over_the_boundary's_plane_A": -0.8, "neighbours_A": [["W", 2.33], ["W", 2.33], ["W", 2.39], ["W", 2.45], ["W", 2.53], ["W", 2.58]], "Voronoi_volume_A3": 15.0, "Bader_charge_e": -1.2}], "the_guest_in_the_bulk": {"sort": "in an atom's place", "neighbours_A": [["W", 2.49], ["W", 2.49], ["W", 2.49], ["W", 2.49], ["W", 2.74], ["W", 3.05], ["W", 3.05], ["W", 3.05], ["W", 3.05]], "Voronoi_volume_A3": 15.7, "Bader_charge_e": -0.99}, "with_the_guests": {"repeat's_area_A2": 150.6, "excess_volume_A3_per_A2": 0.54, "disturbed_atoms_per_nm2": 33.9, "thickness_of_their_layer_A": 7.6, "change_in_pairs_within_3.83_A_per_nm2": {"W–W": -18.6}, "shortest_distances_A": {"W–W": {"here": 2.52, "in_the_bulk": 2.74}}, "roomiest_hole's_distance_to_its_atoms_A": {"here": 2.43, "in_the_bulk": 1.77}}, "clean": {"repeat's_area_A2": 150.6, "excess_volume_A3_per_A2": 0.27, "disturbed_atoms_per_nm2": 31.2, "thickness_of_their_layer_A": 5.3, "change_in_pairs_within_3.83_A_per_nm2": {"W–W": -8.0}, "shortest_distances_A": {"W–W": {"here": 2.43, "in_the_bulk": 2.74}}, "roomiest_hole's_distance_to_its_atoms_A": {"here": 2.26, "in_the_bulk": 1.77}}}, "structure": {"repeat_in_the_plane_A": [[9.507, 0.0, 0.0], [-3.169, 15.8449, 0.0]], "lower_crystal": {"fills_the_heights_below_A": 0.0, "vectors_A": [[-3.169, 0.0, 0.0], [0.0, -15.8449, 0.0], [1.5845, -2.2183, 0.3169]], "atoms_A": [["W", -0.792, 9.032, -0.158]]}, "atoms_between_A": [["W", 7.142, 6.817, 0.157], ["W", 0.806, 6.818, 0.158], ["W", 3.974, 6.816, 0.157], ["W", 2.404, 4.605, 0.459], ["W", 5.574, 4.602, 0.462], ["W", -0.762, 4.604, 0.463], ["W", 0.814, 2.384, 0.757], ["W", 3.987, 2.385, 0.758], ["W", 7.157, 2.377, 0.762], ["W", 2.364, 0.158, 1.098], ["W", 5.551, 0.154, 1.106], ["W", 8.71, 0.156, 1.112], ["W", 0.758, 13.786, 1.445], ["W", -2.409, 13.786, 1.446], ["W", 3.931, 13.785, 1.448], ["W", -0.834, 11.57, 1.76], ["W", 2.335, 11.558, 1.762], ["W", 5.506, 11.574, 1.763], ["W", 0.777, 9.336, 2.063], ["W", 7.106, 9.337, 2.067], ["W", 3.946, 9.335, 2.072], ["W", 2.392, 7.127, 2.4], ["W", -0.772, 7.132, 2.401], ["W", 5.563, 7.129, 2.406], ["W", 7.181, 4.932, 2.677], ["W", 0.838, 4.933, 2.682], ["W", 4.006, 4.932, 2.684], ["W", 2.419, 2.702, 2.938], ["W", 5.599, 2.684, 2.946], ["W", 8.768, 2.694, 2.967], ["W", 3.968, 0.461, 3.265], ["W", 0.786, 0.483, 3.299], ["W", 7.163, 0.468, 3.367], ["W", 2.313, 14.097, 3.658], ["W", -0.854, 14.124, 3.68], ["W", 5.486, 14.139, 3.686], ["W", 7.048, 11.914, 3.958], ["W", 3.887, 11.885, 3.958], ["W", 0.708, 11.902, 3.96], ["W", -0.851, 9.65, 4.245], ["W", 2.359, 9.63, 4.276], ["W", 5.503, 9.661, 4.278], ["W", 0.824, 7.398, 4.67], ["W", 7.179, 7.414, 4.675], ["W", 4.002, 7.428, 4.68], ["W", 5.651, 5.218, 4.913], ["W", 2.442, 5.234, 4.914], ["W", -0.716, 5.233, 4.942], ["W", 4.073, 3.051, 5.061], ["W", 7.226, 2.981, 5.091], ["W", 0.908, 3.029, 5.102], ["W", 2.453, 0.79, 5.438], ["W", 5.462, 0.717, 5.466], ["W", -2.647, 14.543, 5.933], ["W", 3.699, 14.322, 5.996], ["W", 0.619, 14.351, 6.046], ["W", 2.173, 12.164, 6.161], ["W", 5.382, 12.285, 6.162], ["W", -0.997, 12.287, 6.193], ["W", 0.648, 9.905, 6.295], ["W", 7.06, 9.994, 6.367], ["W", 3.931, 10.069, 6.447], ["S", 0.567, 1.09, 6.767], ["W", 7.762, 0.776, 6.829], ["W", 5.631, 7.641, 6.879], ["W", 2.415, 7.634, 6.944], ["W", -0.66, 7.635, 7.132], ["W", 4.186, 5.385, 7.189], ["W", 7.314, 5.38, 7.219], ["W", 5.82, 3.102, 7.246], ["W", 2.667, 3.254, 7.249], ["W", -0.583, 3.197, 7.259], ["S", 4.08, 1.273, 7.277], ["W", 0.966, 5.408, 7.294], ["S", 3.925, 8.799, 8.419], ["W", 1.91, 10.246, 8.445], ["W", -0.704, 10.862, 8.483], ["S", 7.152, 8.913, 8.484], ["W", 3.515, 12.428, 8.485], ["W", 6.121, 11.561, 8.531], ["W", 0.83, 13.133, 8.545], ["W", -1.839, 13.786, 8.574], ["W", 5.071, 14.576, 8.648], ["W", 2.409, 15.356, 8.759], ["W", 2.852, 0.224, 9.015], ["W", 0.226, 1.01, 9.134], ["W", 7.078, 1.75, 9.278], ["W", 4.349, 2.541, 9.451], ["W", 1.604, 3.311, 9.577], ["W", 8.515, 4.081, 9.621], ["W", 5.868, 4.772, 9.627], ["W", 3.203, 5.462, 9.682], ["W", 0.606, 6.297, 9.796], ["W", 7.526, 6.958, 9.885], ["W", 4.933, 7.603, 10.156], ["W", 2.294, 8.353, 10.286], ["W", -0.257, 9.124, 10.379], ["W", 6.591, 9.907, 10.553], ["W", 3.97, 10.632, 10.564], ["W", 1.321, 11.42, 10.701], ["W", -1.323, 12.142, 10.763], ["W", 5.522, 12.868, 10.819], ["W", 2.885, 13.639, 10.876], ["W", 0.222, 14.346, 10.982], ["W", -2.429, 15.06, 11.094], ["W", 4.447, 15.813, 11.206], ["W", 4.951, 0.698, 11.318], ["W", 2.285, 1.432, 11.469], ["W", -0.371, 2.178, 11.59], ["W", 6.49, 2.935, 11.678], ["W", 3.831, 3.668, 11.794], ["W", 1.187, 4.419, 11.914], ["W", 8.065, 5.161, 12.004], ["W", 5.434, 5.864, 12.11], ["W", 2.805, 6.6, 12.217], ["W", 0.171, 7.344, 12.331], ["W", 7.054, 8.075, 12.444], ["W", 4.427, 8.832, 12.548], ["W", 1.79, 9.572, 12.657], ["W", -0.84, 10.321, 12.761], ["W", 6.029, 11.077, 12.886], ["W", 3.4, 11.805, 12.942], ["W", 0.759, 12.553, 13.055], ["W", -1.889, 13.295, 13.152], ["W", 4.968, 14.025, 13.235], ["W", 2.326, 14.763, 13.333], ["W", -0.323, 15.501, 13.446], ["W", 0.191, 0.389, 13.563], ["W", 7.048, 1.128, 13.671], ["W", 4.406, 1.864, 13.784], ["W", 1.754, 2.603, 13.899], ["W", 8.617, 3.343, 14.006], ["W", 5.973, 4.08, 14.108], ["W", 3.334, 4.822, 14.222], ["W", 0.693, 5.563, 14.329], ["W", 7.56, 6.295, 14.434], ["W", 4.928, 7.039, 14.54], ["W", 2.297, 7.784, 14.644], ["W", -0.339, 8.523, 14.752], ["W", 6.534, 9.269, 14.86], ["W", 3.896, 10.013, 14.956], ["W", 1.259, 10.758, 15.062], ["W", -1.375, 11.496, 15.171], ["W", 5.488, 12.24, 15.274], ["W", 2.851, 12.98, 15.369], ["W", 0.214, 13.717, 15.474], ["W", -2.432, 14.454, 15.577], ["W", 4.428, 15.192, 15.686], ["W", 4.952, 0.082, 15.794], ["W", 2.309, 0.818, 15.906]], "upper_crystal": {"fills_the_heights_above_A": 15.958, "vectors_A": [[-9.507, 0.0, 0.0], [3.169, -15.8449, 0.0], [-2.6408, 0.7394, 0.1056]], "atoms_A": [["W", 9.17, 1.556, 16.011]]}}, "run_times": ["search for the boundary's low forms, on the learned potentials NEP89, PET-MAD-XS and PET-MAD, 3 runs: 4,681 to 4,732 s each on 32 vCPUs (AMD EPYC, Intel Xeon).", "anneals by molecular dynamics, and relaxations with a learned potential, and not DFT (300 atoms): 1,082 s on one shared H100.", "r²SCAN relaxation of a form of the boundary, in our DFT code, 7 runs (300 atoms): 24 to 40 s each on one H100.", "r²SCAN single points of the grains' perfect crystals, in our DFT code (1 atoms): 8 s on 16 vCPUs (AMD EPYC).", "r²SCAN relaxation of the clean boundary, in our DFT code (292 atoms): 333 s on 32 vCPUs (Intel Xeon).", "relaxations of the guest in the perfect crystal's holes, on the learned potential PET-MAD (145 atoms): 107 s on 32 vCPUs (AMD EPYC).", "r²SCAN relaxation of the guest in the perfect crystal, in our DFT code, 2 runs (144 to 145 atoms): 285 to 399 s each on 16 vCPUs (AMD EPYC).", "r²SCAN single point of the perfect supercell, in our DFT code (144 atoms): 247 s on 16 vCPUs (Intel Xeon).", "r²SCAN single point of the guest in the perfect crystal, in our DFT code (144 atoms): 94 s on one H100.", "r²SCAN single point of the perfect supercell, in our DFT code (144 atoms): 69 s on one H100.", "PBEsol relaxation of the bulk, in our DFT code (1 atoms): 9 s on one H200.", "PBEsol single point of the guest in the perfect crystal, in our DFT code (144 atoms): 59 s on one H100.", "PBEsol single point of the perfect supercell, in our DFT code (144 atoms): 40 s on one H100.", "RPBE relaxation of the bulk, in our DFT code (1 atoms): 7 s on one H200.", "RPBE single point of the guest in the perfect crystal, in our DFT code (144 atoms): 59 s on one H100.", "RPBE single point of the perfect supercell, in our DFT code (144 atoms): 38 s on one H100.", "r²SCAN single point of the bicrystal with its guests, in our DFT code (300 atoms): 162 s on one H100.", "r²SCAN single points of the grains' perfect crystals, in our DFT code (1 atoms): 14 s on one H100.", "PBEsol single point of the bicrystal with its guests, in our DFT code (300 atoms): 97 s on one H100.", "PBEsol single points of the grains' perfect crystals, in our DFT code (1 atoms): 24 s on one H100.", "RPBE single point of the bicrystal with its guests, in our DFT code (300 atoms): 103 s on one H100.", "RPBE single points of the grains' perfect crystals, in our DFT code (1 atoms): 13 s on one H100.", "r²SCAN single point of the bicrystal, in our DFT code (292 atoms): 171 s on one H100.", "PBEsol single point of the bicrystal, in our DFT code (292 atoms): 103 s on one H100.", "RPBE single point of the bicrystal, in our DFT code (292 atoms): 94 s on one H100.", "r²SCAN transmission in our DFT code, 2 runs (429 to 433 atoms): 804 to 834 s each on one H100.", "PBEsol transmission in our DFT code, 2 runs (429 to 433 atoms): 771 to 835 s each on one H100.", "LAK transmission in our DFT code, 2 runs (429 to 433 atoms): 897 to 926 s each on one H100.", "transmission in our DFT code, with no result as it ran out of memory, 4 runs: 33 to 43 s each on one H100.", "PBEsol+SOC transmission in our DFT code, in which at least one calculation stopped for want of memory, 4 runs: 4 to 2,347 s each on 32 vCPUs (AMD EPYC, Intel Xeon).", "r²SCAN relaxation of the boundary with its guests taken out again, in our DFT code (292 atoms): 3,912 s on 32 vCPUs (Intel Xeon)."]}